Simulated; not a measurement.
{"material": "LaNi₃ on 4H-SiC(000-1)", "family": "contacts to silicon carbide", "design": {"semiconductor": "4H-SiC", "face": "(000-1)", "contact": "LaNi3"}, "name": "LaNi₃ on 4H-SiC(000-1)", "semiconductor": "4H-SiC", "semiconductor_face": "(000-1)", "contact": "LaNi3", "contact_structure": "relaxed from COD 1539220", "contact_space_group": "R-3m", "spin": "none, so any magnetic order is left out", "terminating_element": null, "segregated_element": null, "method": "Periodic cells of alternating semiconductor and contact, each with two interfaces and its own orientation of the contact, which takes the strain. The learned potential PET-MAD chose each cell's endings and arrangement. Our DFT code then relaxed all but the semiconductor's middle in r²SCAN (PAW, 480 eV). A barrier joins r²SCAN's Fermi level to the bulk's HSE06 band edges through the electrostatic potential in that middle, with spin–orbit coupling in the valence edge. It is the named face's, and the interface energy is the mean of that face's and the opposite one's. The interface energy is against the bulk semiconductor and the strained contact, whose strain energy is the learned potential's, at the chemical potentials given, which are in the middle of any range that is left free, and against the pure element for any added atoms. That with no reservoir has each cell at the potentials that favour it least, of those that the two crystals allow. A relaxation has settled once its forces are under 0.12 eV/Å and the next step promises under 0.03 eV, or once they are under 0.35 eV/Å and two steps have gained under 0.03 eV.", "check_against_measurements": {"summary": "This method failed its comparison with measurements on such contacts. Against 8 published barriers of cleanly laid or reacted contacts on bare 6H-SiC, it was 0.39 eV off (root mean square), and 0.18 eV too high on average. Seven more, on oxygen-covered 3C-SiC, were 0.71 eV too low. Over all 15, the difference between two contacts was 0.51 eV off, which is worse than the 0.41 eV of predicting none, and had the right sign in only 12 of 23 pairs that differ by 0.2 eV or more. Most compounds, and interface energies, are unchecked. The calculated gaps are 0.11 to 0.14 eV under the measured ones in Hara's thesis (Kyoto University). So these values are this method's, and aren't known to be a real contact's.", "properties": {}}, "notes": ["on this polar face the barrier is rough, as the potential's slope in the semiconductor's middle is followed in a straight line to the face", "every interface is clean and at 0 K; the search lets the outer 3 to 4 Å of each crystal mix, which for a reactive metal can take up most or all of the contact, as that may be only 11 Å thick", "the search is short and can miss the lowest arrangement, and the barriers have no image lowering or band bending", "the k-mesh is shifted to leave out the zone's centre, so states at a band's very edge aren't sampled; a negative barrier means that the Fermi level lies in the band, and its size is rough", "VASP supplied the band edges' small steps from the k-mesh to the true extrema, and the spin–orbit shift", "the search could add or remove outer atoms, so the element that meets the contact needn't be the one that usually ends this face"], "caution": "Some of these results are doubtful; see the notes after them.", "electron_barrier_eV": 1.6, "hole_barrier_eV": 1.53, "hse06_band_gap_eV": 3.14, "interface_energy_J_per_m2": 0.79, "interface_energy_with_no_reservoir_J_per_m2": 1.16, "values_are": "means over the cells", "cells_without_a_result": 0, "barrier_standard_error_eV": 0.24, "barrier_standard_error_is": "from these cells' scatter", "chemical_potentials_against_the_elements_eV": {"Si": -0.36, "C": -0.36, "La": -0.52, "Ni": -0.17}, "cells": [{"contact_face": "(0001)", "contact_strains_percent": [6.3, 6.3], "area_angstrom2": 24.6, "formula": "C27La7Ni20Si29", "electron_barrier_eV": 1.9, "hole_barrier_eV": 1.24, "interface_energy_J_per_m2": 0.69, "rough_electron_barrier_at_the_opposite_face_eV": 0.87, "k_mesh": [6, 6, 1], "largest_force_eV_per_angstrom": 0.107, "relaxation_settled": true, "thickest_mixed_layer_angstrom": 0.0, "contact_atoms": 27, "contact_atoms_over_3.6_angstrom_from_the_semiconductors": 20, "structure_from_the_learned_potential": {"lattice_angstrom": [[4.614, 2.664, 0.0], [-4.614, 2.664, 0.0], [-2.95, 0.02, 41.701]], "species": ["La", "Ni", "La", "Ni", "Ni", "Si", "Si", "Si", "C", "C", "C", "Si", "Si", "Si", "C", "C", "C", "Si", "Si", "Si", "C", "C", "C", "Si", "Si", "Si", "C", "C", "C", "Si", "Si", "Si", "C", "C", "C", "Si", "Si", "Si", "C", "C", "C", "Si", "Si", "Si", "C", "C", "C", "Si", "Si", "Si", "C", "C", "C", "Si", "Si", "Si", "C", "C", "C", "Si", "Si", "La", "Ni", "Ni", "Ni", "Ni", "La", "Ni", "Ni", "Ni", "Ni", "La", "Ni", "La", "Ni", "Ni", "Ni", "Ni", "La", "Ni", "Ni", "Ni", "Ni"], "cartesian_positions_angstrom": [[-3.162, 3.528, -14.693], [-0.119, 3.528, -14.203], [3.045, 3.55, -13.05], [-3.069, 3.554, -11.894], [-0.002, 3.557, -11.888], [-4.582, 2.661, -10.386], [-1.547, 2.697, -10.383], [1.515, 2.644, -10.381], [3.075, 3.555, -9.852], [-0.001, 3.556, -9.736], [-3.077, 3.555, -9.702], [3.075, 3.555, -7.894], [-0.001, 3.555, -7.856], [-3.076, 3.555, -7.842], [3.078, 1.788, -7.258], [1.542, 4.436, -7.258], [-0.01, 1.777, -7.258], [-0.005, 1.776, -5.352], [1.542, 4.438, -5.351], [-1.536, 4.446, -5.352], [1.538, 0.89, -4.732], [-1.538, 0.889, -4.723], [0.001, 3.553, -4.729], [1.538, 0.888, -2.832], [-1.538, 0.888, -2.832], [0.0, 3.552, -2.832], [-1.538, 2.664, -2.209], [0.0, 0.0, -2.209], [1.538, 2.664, -2.209], [-1.538, 2.664, -0.315], [0.0, 0.0, -0.315], [1.538, 2.664, -0.315], [1.538, 0.888, 0.315], [-1.538, 0.888, 0.315], [0.0, 3.552, 0.315], [1.538, 0.888, 2.203], [-1.538, 0.888, 2.203], [0.0, 3.552, 2.203], [0.0, 1.776, 2.826], [1.538, 4.44, 2.826], [-1.538, 4.44, 2.826], [0.002, 1.774, 4.723], [1.538, 4.442, 4.723], [-1.54, 4.438, 4.723], [1.538, 0.887, 5.368], [-1.538, 0.887, 5.348], [0.0, 3.551, 5.348], [-1.538, 0.886, 7.233], [-0.001, 3.548, 7.233], [1.537, 0.886, 7.268], [-1.522, 2.651, 7.867], [4.596, 2.65, 7.866], [1.538, 2.682, 7.867], [0.01, 0.002, 9.76], [-1.547, 2.666, 9.76], [1.538, 2.649, 9.76], [1.538, 0.884, 10.257], [-1.538, 0.884, 10.439], [0.0, 3.549, 10.437], [-1.535, 0.881, 12.348], [0.004, 3.546, 12.345], [-3.07, 3.544, 12.698], [-0.766, 2.214, 13.974], [-0.764, 4.876, 13.976], [1.539, 3.542, 13.976], [0.006, 3.545, 15.928], [-3.074, 3.544, 16.006], [-1.534, 0.882, 15.954], [-0.756, 2.228, 17.834], [-0.758, 4.862, 17.835], [1.524, 3.542, 17.836], [-3.073, 3.542, 19.272], [0.003, 3.544, 19.855], [-1.535, 0.879, 20.459], [0.765, 4.866, 21.874], [0.763, 2.228, 21.873], [-1.523, 3.545, 21.87], [-3.066, 3.55, 23.75], [-1.539, 0.883, 23.747], [-0.004, 3.546, 23.77], [-3.849, 2.186, 25.647], [0.763, 2.245, 25.65], [-1.506, 3.543, 25.657]]}, "structure_relaxed_in_r2scan": {"lattice_angstrom": [[4.614, 2.664, 0.0], [-4.614, 2.664, 0.0], [-2.984, 0.012, 41.758]], "species": ["La", "Ni", "La", "Ni", "Ni", "Si", "Si", "Si", "C", "C", "C", "Si", "Si", "Si", "C", "C", "C", "Si", "Si", "Si", "C", "C", "C", "Si", "Si", "Si", "C", "C", "C", "Si", "Si", "Si", "C", "C", "C", "Si", "Si", "Si", "C", "C", "C", "Si", "Si", "Si", "C", "C", "C", "Si", "Si", "Si", "C", "C", "C", "Si", "Si", "Si", "C", "C", "C", "Si", "Si", "La", "Ni", "Ni", "Ni", "Ni", "La", "Ni", "Ni", "Ni", "Ni", "La", "Ni", "La", "Ni", "Ni", "Ni", "Ni", "La", "Ni", "Ni", "Ni", "Ni"], "cartesian_positions_angstrom": [[-3.13, 3.541, -14.723], [-0.079, 3.536, -14.208], [3.05, 3.549, -13.097], [-3.082, 3.552, -11.906], [-0.01, 3.552, -11.886], [-4.593, 2.664, -10.393], [-1.554, 2.688, -10.39], [1.518, 2.643, -10.391], [3.071, 3.553, -9.827], [-0.005, 3.553, -9.734], [-3.081, 3.553, -9.699], [3.073, 3.553, -7.895], [-0.003, 3.553, -7.865], [-3.079, 3.552, -7.847], [3.076, 1.783, -7.25], [1.539, 4.435, -7.25], [-0.01, 1.776, -7.25], [-0.006, 1.776, -5.353], [1.539, 4.436, -5.353], [-1.538, 4.445, -5.353], [1.537, 0.888, -4.728], [-1.539, 0.889, -4.72], [-0.002, 3.552, -4.725], [1.538, 0.888, -2.832], [-1.538, 0.888, -2.832], [0.0, 3.552, -2.832], [-1.538, 2.664, -2.209], [0.0, 0.0, -2.209], [1.538, 2.664, -2.209], [-1.538, 2.664, -0.315], [0.0, 0.0, -0.315], [1.538, 2.664, -0.315], [1.538, 0.888, 0.315], [-1.538, 0.888, 0.315], [0.0, 3.552, 0.315], [1.538, 0.888, 2.203], [-1.538, 0.888, 2.203], [0.0, 3.552, 2.203], [0.0, 1.776, 2.826], [1.538, 4.44, 2.826], [-1.538, 4.44, 2.826], [0.001, 1.774, 4.725], [1.538, 4.44, 4.725], [-1.539, 4.438, 4.725], [1.538, 0.887, 5.356], [-1.538, 0.887, 5.344], [0.0, 3.551, 5.345], [-1.538, 0.886, 7.236], [0.0, 3.55, 7.236], [1.538, 0.886, 7.259], [-1.525, 2.654, 7.857], [4.601, 2.654, 7.857], [1.539, 2.676, 7.857], [0.016, 0.006, 9.76], [-1.553, 2.67, 9.76], [1.538, 2.643, 9.76], [1.538, 0.885, 10.294], [-1.538, 0.885, 10.415], [0.0, 3.549, 10.412], [-1.529, 0.884, 12.318], [-0.004, 3.548, 12.312], [-3.073, 3.548, 12.745], [-0.766, 2.219, 13.96], [-0.764, 4.878, 13.96], [1.538, 3.546, 13.954], [-0.005, 3.547, 15.914], [-3.073, 3.547, 16.014], [-1.532, 0.883, 15.964], [-0.742, 2.245, 17.851], [-0.743, 4.848, 17.851], [1.502, 3.545, 17.849], [-3.069, 3.545, 19.308], [0.004, 3.546, 19.888], [-1.533, 0.882, 20.413], [0.763, 4.865, 21.901], [0.764, 2.229, 21.9], [-1.514, 3.545, 21.898], [-3.068, 3.548, 23.777], [-1.538, 0.883, 23.722], [0.004, 3.546, 23.802], [-3.844, 2.196, 25.68], [0.768, 2.234, 25.68], [-1.512, 3.55, 25.679]]}}, {"contact_face": "(01-12)", "contact_strains_percent": [6.3, 5.1], "area_angstrom2": 49.2, "formula": "C48La11Ni33Si54", "electron_barrier_eV": 1.78, "hole_barrier_eV": 1.35, "interface_energy_J_per_m2": 0.95, "rough_electron_barrier_at_the_opposite_face_eV": 1.28, "k_mesh": [6, 4, 1], "largest_force_eV_per_angstrom": 0.092, "relaxation_settled": true, "thickest_mixed_layer_angstrom": 1.7, "contact_atoms": 44, "contact_atoms_over_3.6_angstrom_from_the_semiconductors": 24, "structure_from_the_learned_potential": {"lattice_angstrom": [[4.614, 2.664, 0.0], [-4.614, 7.991, 0.0], [-1.969, -0.902, 36.217]], "species": ["Ni", "Ni", "Ni", "Ni", "Si", "La", "Ni", "La", "Ni", "Ni", "Ni", "Si", "Si", "Si", "Si", "Si", "Si", "C", "C", "C", "C", "C", "C", "Si", "Si", "Si", "Si", "Si", "Si", "C", "C", "C", "C", "C", "C", "Si", "Si", "Si", "Si", "Si", "Si", "C", "C", "C", "C", "C", "C", "Si", "Si", "Si", "Si", "Si", "Si", "C", "C", "C", "C", "C", "C", "Si", "Si", "Si", "Si", "Si", "Si", "C", "C", "C", "C", "C", "C", "Si", "Si", "Si", "Si", "Si", "Si", "C", "C", "C", "C", "C", "C", "Si", "Si", "Si", "Si", "Si", "Si", "C", "C", "C", "C", "C", "C", "Si", "Si", "Si", "Si", "Si", "Si", "C", "C", "C", "C", "C", "C", "Si", "Si", "Si", "Si", "Si", "La", "Ni", "Ni", "Ni", "Ni", "Ni", "La", "Ni", "Ni", "La", "Ni", "Ni", "Ni", "Ni", "Ni", "La", "Ni", "Ni", "La", "Ni", "La", "Ni", "Ni", "Ni", "Ni", "Ni", "Ni", "La", "Ni", "Ni", "La", "Ni", "La", "Ni"], "cartesian_positions_angstrom": [[1.34, 3.909, -14.864], [-0.904, 2.549, -14.843], [1.076, 1.382, -14.085], [-1.153, 8.43, -13.542], [-3.554, 7.06, -13.531], [1.639, 6.555, -13.085], [-0.14, 4.779, -12.764], [2.98, 3.198, -12.874], [0.011, 2.605, -12.336], [-1.841, 6.442, -12.057], [-3.126, 8.628, -11.836], [-0.025, 5.296, -10.517], [-1.443, 2.671, -10.459], [-3.046, 5.403, -10.377], [-1.499, 8.013, -10.385], [1.411, 2.634, -10.356], [-4.596, 7.974, -10.291], [1.552, 6.225, -9.916], [3.036, 3.527, -9.834], [-1.495, 6.236, -9.756], [0.013, 8.877, -9.745], [-0.019, 3.591, -9.674], [-3.067, 8.876, -9.696], [1.542, 6.218, -7.936], [3.064, 3.551, -7.892], [-1.529, 6.22, -7.868], [0.005, 8.877, -7.849], [-0.009, 3.566, -7.829], [-3.073, 8.875, -7.829], [1.543, 4.455, -7.268], [0.013, 7.096, -7.267], [-1.557, 4.446, -7.26], [-0.01, 1.773, -7.255], [-1.535, 9.774, -7.248], [-3.07, 7.099, -7.242], [-1.536, 9.773, -5.345], [-0.005, 1.776, -5.35], [0.006, 7.099, -5.357], [-3.072, 7.102, -5.344], [1.542, 4.449, -5.358], [-1.548, 4.442, -5.356], [0.001, 8.877, -4.726], [1.538, 0.89, -4.725], [1.537, 6.216, -4.72], [-1.534, 6.216, -4.725], [3.073, 3.556, -4.722], [-0.001, 3.557, -4.734], [0.0, 8.879, -2.832], [1.538, 0.888, -2.832], [1.538, 6.215, -2.832], [-1.538, 6.215, -2.832], [3.076, 3.552, -2.832], [0.0, 3.552, -2.832], [-3.076, 5.327, -2.209], [-1.538, 7.991, -2.209], [-1.538, 2.664, -2.209], [0.0, 5.327, -2.209], [0.0, 0.0, -2.209], [1.538, 2.664, -2.209], [-3.076, 5.327, -0.315], [-1.538, 7.991, -0.315], [-1.538, 2.664, -0.315], [0.0, 5.327, -0.315], [0.0, 0.0, -0.315], [1.538, 2.664, -0.315], [0.0, 8.879, 0.315], [1.538, 0.888, 0.315], [1.538, 6.215, 0.315], [-1.538, 6.215, 0.315], [3.076, 3.552, 0.315], [0.0, 3.552, 0.315], [0.0, 8.879, 2.203], [1.538, 0.888, 2.203], [1.538, 6.215, 2.203], [-1.538, 6.215, 2.203], [3.076, 3.552, 2.203], [0.0, 3.552, 2.203], [-1.538, 9.767, 2.826], [0.0, 1.776, 2.826], [0.0, 7.103, 2.826], [-3.076, 7.103, 2.826], [1.538, 4.44, 2.826], [-1.538, 4.44, 2.826], [-1.547, 9.77, 4.736], [0.002, 1.761, 4.746], [-0.004, 7.119, 4.702], [-3.081, 7.111, 4.731], [1.543, 4.428, 4.716], [-1.53, 4.438, 4.709], [-0.011, 8.886, 5.348], [1.545, 0.885, 5.407], [1.533, 6.214, 5.295], [-1.528, 6.217, 5.335], [3.065, 3.549, 5.389], [0.006, 3.544, 5.362], [1.52, 6.223, 7.144], [-1.52, 6.214, 7.21], [0.006, 3.542, 7.25], [-0.014, 8.934, 7.246], [3.095, 3.526, 7.313], [-3.098, 8.843, 7.35], [-3.079, 5.34, 7.737], [3.039, 5.354, 7.812], [0.018, 5.321, 7.837], [-0.009, -0.004, 7.929], [-1.501, 7.958, 7.914], [1.526, 2.654, 7.96], [1.462, 7.836, 9.575], [2.755, 5.667, 9.617], [0.16, 5.421, 9.734], [-1.107, 7.716, 9.765], [1.39, 2.733, 9.887], [4.574, 2.678, 10.64], [-1.576, 5.895, 11.02], [-0.394, 3.517, 11.05], [1.768, 4.516, 11.131], [-1.968, 8.313, 11.702], [1.533, 2.348, 12.222], [0.809, 7.448, 12.528], [0.034, 4.716, 13.058], [-1.638, 6.543, 13.432], [3.225, 4.805, 13.437], [-3.475, 8.175, 13.572], [-1.111, 9.592, 13.599], [0.805, 6.073, 14.991], [-1.586, 4.688, 14.928], [0.942, 8.842, 14.992], [1.291, 2.736, 15.137], [4.258, 2.894, 15.545], [2.93, 5.132, 16.225], [-1.602, 7.829, 16.083], [1.604, 7.418, 16.887], [-0.049, 4.882, 17.277], [0.452, 9.526, 17.362], [0.423, 1.516, 17.468], [2.747, 2.852, 17.488], [-2.184, 6.218, 18.727], [0.024, 7.481, 18.753], [-2.18, 8.758, 18.74], [2.723, 5.367, 19.01], [1.099, 2.908, 19.43], [-0.204, 5.248, 20.105], [-0.039, 10.482, 19.811], [-1.371, 7.455, 20.775], [1.574, 7.689, 21.08], [2.082, 1.511, 21.092]]}, "structure_relaxed_in_r2scan": {"lattice_angstrom": [[4.614, 2.664, 0.0], [-4.614, 7.991, 0.0], [-1.95, -0.892, 36.251]], "species": ["Ni", "Ni", "Ni", "Ni", "Si", "La", "Ni", "La", "Ni", "Ni", "Ni", "Si", "Si", "Si", "Si", "Si", "Si", "C", "C", "C", "C", "C", "C", "Si", "Si", "Si", "Si", "Si", "Si", "C", "C", "C", "C", "C", "C", "Si", "Si", "Si", "Si", "Si", "Si", "C", "C", "C", "C", "C", "C", "Si", "Si", "Si", "Si", "Si", "Si", "C", "C", "C", "C", "C", "C", "Si", "Si", "Si", "Si", "Si", "Si", "C", "C", "C", "C", "C", "C", "Si", "Si", "Si", "Si", "Si", "Si", "C", "C", "C", "C", "C", "C", "Si", "Si", "Si", "Si", "Si", "Si", "C", "C", "C", "C", "C", "C", "Si", "Si", "Si", "Si", "Si", "Si", "C", "C", "C", "C", "C", "C", "Si", "Si", "Si", "Si", "Si", "La", "Ni", "Ni", "Ni", "Ni", "Ni", "La", "Ni", "Ni", "La", "Ni", "Ni", "Ni", "Ni", "Ni", "La", "Ni", "Ni", "La", "Ni", "La", "Ni", "Ni", "Ni", "Ni", "Ni", "Ni", "La", "Ni", "Ni", "La", "Ni", "La", "Ni"], "cartesian_positions_angstrom": [[1.376, 3.869, -14.908], [-0.897, 2.503, -14.89], [1.117, 1.361, -14.11], [-1.089, 8.466, -13.488], [-3.617, 7.031, -13.519], [1.581, 6.533, -13.097], [-0.186, 4.744, -12.716], [2.974, 3.231, -12.843], [0.07, 2.577, -12.39], [-1.85, 6.453, -12.13], [-3.111, 8.608, -11.854], [-0.022, 5.307, -10.467], [-1.451, 2.682, -10.478], [-3.038, 5.402, -10.393], [-1.491, 8.004, -10.393], [1.399, 2.644, -10.366], [-4.609, 7.964, -10.314], [1.554, 6.232, -9.891], [3.032, 3.534, -9.832], [-1.496, 6.24, -9.727], [0.017, 8.873, -9.74], [-0.026, 3.595, -9.662], [-3.071, 8.873, -9.713], [1.543, 6.223, -7.933], [3.061, 3.551, -7.906], [-1.528, 6.226, -7.854], [0.005, 8.876, -7.855], [-0.01, 3.57, -7.83], [-3.072, 8.877, -7.846], [1.544, 4.456, -7.258], [0.014, 7.101, -7.25], [-1.556, 4.449, -7.245], [-0.009, 1.773, -7.256], [-1.536, 9.773, -7.246], [-3.072, 7.105, -7.236], [-1.537, 9.773, -5.351], [-0.005, 1.774, -5.356], [0.007, 7.101, -5.354], [-3.074, 7.105, -5.346], [1.543, 4.449, -5.359], [-1.548, 4.442, -5.353], [0.0, 8.879, -4.722], [1.538, 0.892, -4.723], [1.538, 6.216, -4.716], [-1.536, 6.217, -4.721], [3.074, 3.555, -4.72], [-0.0, 3.555, -4.731], [0.0, 8.879, -2.832], [1.538, 0.888, -2.832], [1.538, 6.215, -2.832], [-1.538, 6.215, -2.832], [3.076, 3.552, -2.832], [0.0, 3.552, -2.832], [-3.076, 5.327, -2.209], [-1.538, 7.991, -2.209], [-1.538, 2.664, -2.209], [0.0, 5.327, -2.209], [0.0, 0.0, -2.209], [1.538, 2.664, -2.209], [-3.076, 5.327, -0.315], [-1.538, 7.991, -0.315], [-1.538, 2.664, -0.315], [0.0, 5.327, -0.315], [0.0, 0.0, -0.315], [1.538, 2.664, -0.315], [0.0, 8.879, 0.315], [1.538, 0.888, 0.315], [1.538, 6.215, 0.315], [-1.538, 6.215, 0.315], [3.076, 3.552, 0.315], [0.0, 3.552, 0.315], [0.0, 8.879, 2.203], [1.538, 0.888, 2.203], [1.538, 6.215, 2.203], [-1.538, 6.215, 2.203], [3.076, 3.552, 2.203], [0.0, 3.552, 2.203], [-1.538, 9.767, 2.826], [0.0, 1.776, 2.826], [0.0, 7.103, 2.826], [-3.076, 7.103, 2.826], [1.538, 4.44, 2.826], [-1.538, 4.44, 2.826], [-1.544, 9.769, 4.737], [0.005, 1.759, 4.747], [-0.002, 7.117, 4.703], [-3.078, 7.111, 4.731], [1.546, 4.427, 4.717], [-1.526, 4.439, 4.71], [-0.007, 8.885, 5.344], [1.55, 0.885, 5.403], [1.536, 6.215, 5.288], [-1.526, 6.218, 5.329], [3.07, 3.549, 5.388], [0.009, 3.543, 5.354], [1.53, 6.222, 7.134], [-1.513, 6.214, 7.205], [0.009, 3.546, 7.244], [-0.009, 8.933, 7.243], [3.1, 3.527, 7.318], [-3.097, 8.843, 7.349], [-3.069, 5.334, 7.733], [3.044, 5.363, 7.816], [0.028, 5.326, 7.816], [-0.006, -0.007, 7.94], [-1.496, 7.958, 7.906], [1.526, 2.655, 7.955], [1.432, 7.877, 9.568], [2.762, 5.634, 9.627], [0.179, 5.435, 9.702], [-1.098, 7.717, 9.759], [1.37, 2.762, 9.86], [4.554, 2.689, 10.701], [-1.59, 5.893, 10.983], [-0.39, 3.54, 11.038], [1.765, 4.494, 11.138], [-1.975, 8.328, 11.688], [1.511, 2.346, 12.266], [0.81, 7.401, 12.48], [0.05, 4.686, 13.086], [-1.637, 6.531, 13.403], [3.246, 4.811, 13.451], [-3.486, 8.14, 13.568], [-1.09, 9.557, 13.592], [0.798, 6.078, 14.995], [-1.629, 4.69, 14.916], [0.932, 8.823, 14.976], [1.288, 2.755, 15.142], [4.266, 2.887, 15.527], [2.926, 5.14, 16.235], [-1.616, 7.831, 16.09], [1.615, 7.418, 16.9], [-0.044, 4.894, 17.293], [0.443, 9.518, 17.373], [0.399, 1.517, 17.471], [2.75, 2.844, 17.475], [-2.203, 6.231, 18.746], [0.02, 7.493, 18.769], [-2.227, 8.767, 18.759], [2.72, 5.386, 19.028], [1.108, 2.905, 19.407], [-0.201, 5.259, 20.126], [-0.095, 10.472, 19.814], [-1.39, 7.458, 20.77], [1.59, 7.681, 21.128], [2.031, 1.506, 21.122]]}}, {"contact_face": "(0001)", "contact_strains_percent": [-6.2, -6.2], "area_angstrom2": 57.4, "formula": "C63La21Ni67Si71", "electron_barrier_eV": 1.13, "hole_barrier_eV": 2.01, "interface_energy_J_per_m2": 0.73, "rough_electron_barrier_at_the_opposite_face_eV": 1.46, "k_mesh": [4, 4, 1], "largest_force_eV_per_angstrom": 0.071, "relaxation_settled": true, "thickest_mixed_layer_angstrom": 0.6, "contact_atoms": 88, "contact_atoms_over_3.6_angstrom_from_the_semiconductors": 62, "structure_from_the_learned_potential": {"lattice_angstrom": [[6.152, 5.327, 0.0], [-7.689, 2.664, 0.0], [-1.087, 1.66, 46.98]], "species": ["Ni", "Ni", "Ni", "Ni", "Ni", "Ni", "Ni", "Ni", "Ni", "La", "La", "La", "Ni", "Si", "Ni", "Ni", "Ni", "Si", "Si", "Si", "Si", "Si", "Si", "Si", "C", "C", "C", "C", "C", "C", "C", "Si", "Si", "Si", "Si", "Si", "Si", "Si", "C", "C", "C", "C", "C", "C", "C", "Si", "Si", "Si", "Si", "Si", "Si", "Si", "C", "C", "C", "C", "C", "C", "C", "Si", "Si", "Si", "Si", "Si", "Si", "Si", "C", "C", "C", "C", "C", "C", "C", "Si", "Si", "Si", "Si", "Si", "Si", "Si", "C", "C", "C", "C", "C", "C", "C", "Si", "Si", "Si", "Si", "Si", "Si", "Si", "C", "C", "C", "C", "C", "C", "C", "Si", "Si", "Si", "Si", "Si", "Si", "Si", "C", "C", "C", "C", "C", "C", "C", "Si", "Si", "Si", "Si", "Si", "Si", "Si", "C", "C", "C", "C", "C", "C", "C", "Si", "Si", "Si", "Si", "Si", "Si", "Si", "C", "C", "C", "C", "C", "C", "C", "Si", "Si", "Si", "Si", "Si", "Si", "Si", "Ni", "Ni", "Ni", "Ni", "Ni", "Ni", "Ni", "Ni", "Ni", "Ni", "Ni", "Ni", "Ni", "Ni", "Ni", "La", "La", "La", "Ni", "Ni", "Ni", "Ni", "Ni", "Ni", "Ni", "Ni", "Ni", "La", "La", "La", "Ni", "Ni", "Ni", "La", "La", "La", "Ni", "Ni", "Ni", "Ni", "Ni", "Ni", "Ni", "Ni", "Ni", "Ni", "Ni", "Ni", "La", "La", "La", "Ni", "Ni", "Ni", "Ni", "Ni", "Ni", "Ni", "Ni", "Ni", "Ni", "Ni", "Ni", "La", "La", "La", "Ni", "Ni", "Ni", "La", "La", "La"], "cartesian_positions_angstrom": [[1.482, 2.352, -15.792], [-3.274, 5.622, -15.797], [-4.366, 3.519, -15.228], [1.056, 6.445, -14.72], [0.363, 4.103, -14.491], [-1.276, 5.919, -14.461], [-2.777, 1.483, -14.545], [4.903, 5.001, -14.194], [-0.484, 1.982, -14.156], [-2.513, 3.83, -13.072], [2.842, 3.737, -13.091], [-6.286, 3.252, -12.991], [0.201, 5.523, -12.667], [-3.983, 1.244, -12.585], [-1.976, 6.556, -12.091], [-1.686, 0.942, -11.98], [0.011, 3.164, -11.977], [0.016, 5.36, -10.472], [-4.552, 2.616, -10.406], [-3.079, 5.386, -10.407], [-1.504, 2.644, -10.347], [-1.597, 7.975, -10.348], [1.536, 2.641, -10.394], [3.059, 5.378, -10.34], [-6.136, 3.51, -9.842], [-3.054, 3.573, -9.823], [3.053, 3.576, -9.802], [0.016, 3.573, -9.768], [1.534, 6.222, -9.7], [-1.528, 6.205, -9.738], [-1.545, 0.895, -9.697], [-3.066, 3.561, -7.891], [-6.146, 3.538, -7.898], [3.07, 3.561, -7.88], [0.008, 3.555, -7.876], [1.533, 6.22, -7.838], [-1.538, 6.216, -7.859], [-1.545, 0.893, -7.824], [-4.612, 4.44, -7.286], [1.539, 4.438, -7.248], [0.012, 1.775, -7.266], [-1.534, 4.438, -7.259], [-3.08, 1.794, -7.244], [-0.006, 7.109, -7.244], [4.608, 4.437, -7.251], [0.008, 1.778, -5.354], [1.538, 4.439, -5.35], [-4.614, 4.443, -5.363], [4.609, 4.436, -5.348], [-3.074, 1.784, -5.347], [-1.536, 4.439, -5.351], [-0.002, 7.109, -5.347], [-6.148, 3.556, -4.726], [3.073, 3.551, -4.726], [-3.078, 3.556, -4.727], [-1.539, 6.218, -4.724], [-1.534, 0.888, -4.728], [0.002, 3.553, -4.726], [1.539, 6.217, -4.724], [-6.152, 3.552, -2.832], [3.076, 3.552, -2.832], [-3.076, 3.552, -2.832], [-1.538, 6.215, -2.832], [-1.538, 0.888, -2.832], [0.0, 3.552, -2.832], [1.538, 6.215, -2.832], [-4.614, 2.664, -2.209], [-3.076, 5.327, -2.209], [-1.538, 2.664, -2.209], [0.0, 5.327, -2.209], [0.0, 0.0, -2.209], [1.538, 2.664, -2.209], [3.076, 5.327, -2.209], [-4.614, 2.664, -0.315], [-3.076, 5.327, -0.315], [-1.538, 2.664, -0.315], [0.0, 5.327, -0.315], [0.0, 0.0, -0.315], [1.538, 2.664, -0.315], [3.076, 5.327, -0.315], [-6.152, 3.552, 0.315], [3.076, 3.552, 0.315], [-3.076, 3.552, 0.315], [-1.538, 6.215, 0.315], [-1.538, 0.888, 0.315], [0.0, 3.552, 0.315], [1.538, 6.215, 0.315], [-6.152, 3.552, 2.203], [3.076, 3.552, 2.203], [-3.076, 3.552, 2.203], [-1.538, 6.215, 2.203], [-1.538, 0.888, 2.203], [0.0, 3.552, 2.203], [1.538, 6.215, 2.203], [0.0, 1.776, 2.826], [1.538, 4.44, 2.826], [-4.614, 4.44, 2.826], [4.614, 4.44, 2.826], [-3.076, 1.776, 2.826], [-1.538, 4.44, 2.826], [0.0, 7.103, 2.826], [-0.0, 1.776, 4.716], [1.536, 4.438, 4.719], [-4.613, 4.438, 4.72], [4.612, 4.44, 4.719], [-3.074, 1.774, 4.719], [-1.537, 4.441, 4.719], [-0.001, 7.105, 4.718], [-6.154, 3.553, 5.354], [3.073, 3.546, 5.354], [-3.07, 3.55, 5.355], [-1.541, 6.219, 5.355], [-1.535, 0.888, 5.356], [-0.002, 3.548, 5.355], [1.537, 6.215, 5.35], [1.538, 6.212, 7.229], [-0.005, 3.542, 7.238], [-1.531, 0.883, 7.238], [-6.155, 3.555, 7.237], [-1.546, 6.223, 7.239], [-3.064, 3.549, 7.238], [3.068, 3.536, 7.238], [3.082, 5.312, 7.846], [-4.608, 2.672, 7.846], [-0.014, 5.323, 7.846], [-3.078, 5.324, 7.877], [1.524, 2.657, 7.894], [0.004, 0.009, 7.892], [-1.53, 2.65, 7.892], [3.086, 5.298, 9.718], [-0.027, 5.327, 9.718], [-4.595, 2.682, 9.718], [-3.075, 5.325, 9.767], [1.51, 2.645, 9.797], [0.002, 0.027, 9.796], [-1.513, 2.644, 9.796], [1.538, 6.211, 10.238], [-3.042, 3.541, 10.38], [3.05, 3.522, 10.38], [-1.546, 6.246, 10.381], [-6.108, 3.525, 10.452], [-1.578, 0.858, 10.451], [-0.004, 3.595, 10.452], [1.535, 6.214, 12.039], [2.841, 3.402, 12.236], [-2.829, 3.425, 12.237], [-1.553, 6.492, 12.237], [-1.847, 0.714, 12.396], [0.005, 3.901, 12.396], [-5.848, 3.369, 12.396], [-4.16, 4.467, 13.592], [4.408, 4.031, 13.593], [-1.788, 4.817, 13.594], [-3.586, 1.906, 13.621], [1.901, 4.812, 13.622], [0.139, 6.596, 13.623], [-1.215, 2.452, 13.629], [1.194, 2.484, 13.63], [0.017, 0.383, 13.631], [-1.221, 6.971, 15.723], [2.267, 3.444, 15.72], [-2.579, 2.901, 15.722], [1.532, 6.218, 15.729], [-0.003, 1.774, 15.73], [-3.075, 5.33, 15.739], [4.04, 5.505, 15.856], [-5.249, 3.415, 15.861], [-0.33, 4.399, 15.857], [-3.602, 1.799, 17.851], [-2.067, 6.205, 17.868], [1.046, 2.642, 17.846], [1.82, 4.881, 17.849], [-2.82, 4.013, 17.873], [0.226, 0.434, 17.849], [0.24, 6.636, 17.854], [3.346, 3.096, 17.871], [-1.278, 2.246, 17.847], [-5.133, 3.55, 19.366], [4.099, 5.326, 19.354], [-0.505, 4.434, 19.354], [1.536, 6.21, 20.124], [-3.076, 5.326, 20.169], [-0.004, 1.773, 20.128], [2.051, 3.555, 21.016], [-2.558, 2.66, 20.995], [-1.033, 7.093, 21.002], [2.816, 5.766, 22.462], [-1.792, 4.888, 22.466], [1.266, 1.337, 22.425], [0.515, 5.322, 22.465], [-4.093, 4.449, 22.433], [-1.032, 0.89, 22.457], [-4.869, 2.206, 22.422], [4.359, 3.998, 22.479], [-0.261, 3.108, 22.467], [-5.129, 3.556, 24.412], [4.095, 5.334, 24.556], [-0.509, 4.446, 24.557], [2.054, 3.547, 24.627], [-2.569, 2.67, 24.557], [-1.02, 7.11, 24.572], [1.553, 6.144, 24.53], [-3.02, 5.366, 24.539], [-0.064, 1.792, 24.528], [-4.106, 4.454, 26.459], [-1.046, 0.906, 26.685], [0.537, 5.312, 26.713], [-4.874, 2.214, 26.432], [4.375, 3.993, 26.689], [-0.267, 3.102, 26.674], [1.277, 1.345, 26.458], [2.8, 5.735, 26.703], [-1.78, 4.917, 26.7], [2.118, 3.158, 28.488], [-2.858, 2.784, 28.124], [-0.784, 7.371, 28.189], [-5.033, 3.472, 30.224], [4.051, 5.25, 28.767], [-0.434, 4.386, 28.766], [1.543, 6.265, 30.417], [-2.505, 5.289, 30.501], [-0.599, 1.599, 30.575]]}, "structure_relaxed_in_r2scan": {"lattice_angstrom": [[6.152, 5.327, 0.0], [-7.689, 2.664, 0.0], [-0.993, 1.723, 47.174]], "species": ["Ni", "Ni", "Ni", "Ni", "Ni", "Ni", "Ni", "Ni", "Ni", "La", "La", "La", "Ni", "Si", "Ni", "Ni", "Ni", "Si", "Si", "Si", "Si", "Si", "Si", "Si", "C", "C", "C", "C", "C", "C", "C", "Si", "Si", "Si", "Si", "Si", "Si", "Si", "C", "C", "C", "C", "C", "C", "C", "Si", "Si", "Si", "Si", "Si", "Si", "Si", "C", "C", "C", "C", "C", "C", "C", "Si", "Si", "Si", "Si", "Si", "Si", "Si", "C", "C", "C", "C", "C", "C", "C", "Si", "Si", "Si", "Si", "Si", "Si", "Si", "C", "C", "C", "C", "C", "C", "C", "Si", "Si", "Si", "Si", "Si", "Si", "Si", "C", "C", "C", "C", "C", "C", "C", "Si", "Si", "Si", "Si", "Si", "Si", "Si", "C", "C", "C", "C", "C", "C", "C", "Si", "Si", "Si", "Si", "Si", "Si", "Si", "C", "C", "C", "C", "C", "C", "C", "Si", "Si", "Si", "Si", "Si", "Si", "Si", "C", "C", "C", "C", "C", "C", "C", "Si", "Si", "Si", "Si", "Si", "Si", "Si", "Ni", "Ni", "Ni", "Ni", "Ni", "Ni", "Ni", "Ni", "Ni", "Ni", "Ni", "Ni", "Ni", "Ni", "Ni", "La", "La", "La", "Ni", "Ni", "Ni", "Ni", "Ni", "Ni", "Ni", "Ni", "Ni", "La", "La", "La", "Ni", "Ni", "Ni", "La", "La", "La", "Ni", "Ni", "Ni", "Ni", "Ni", "Ni", "Ni", "Ni", "Ni", "Ni", "Ni", "Ni", "La", "La", "La", "Ni", "Ni", "Ni", "Ni", "Ni", "Ni", "Ni", "Ni", "Ni", "Ni", "Ni", "Ni", "La", "La", "La", "Ni", "Ni", "Ni", "La", "La", "La"], "cartesian_positions_angstrom": [[1.346, 2.387, -15.883], [-3.288, 5.661, -15.946], [-4.434, 3.57, -15.27], [0.965, 6.506, -14.698], [0.291, 4.158, -14.499], [-1.338, 5.942, -14.546], [-2.891, 1.546, -14.613], [4.823, 5.049, -14.459], [-0.583, 2.023, -14.243], [-2.536, 3.891, -13.104], [2.803, 3.797, -13.176], [-6.411, 3.33, -13.025], [0.092, 5.581, -12.651], [-4.109, 1.327, -12.62], [-2.138, 6.723, -12.294], [-1.898, 0.966, -12.301], [-0.017, 3.202, -11.988], [0.01, 5.362, -10.433], [-4.572, 2.624, -10.42], [-3.034, 5.419, -10.448], [-1.517, 2.572, -10.385], [-1.633, 7.912, -10.366], [1.562, 2.641, -10.438], [3.119, 5.4, -10.364], [-6.156, 3.503, -9.863], [-3.049, 3.566, -9.853], [3.082, 3.58, -9.809], [0.016, 3.55, -9.788], [1.559, 6.219, -9.716], [-1.508, 6.185, -9.655], [-1.522, 0.876, -9.62], [-3.058, 3.555, -7.916], [-6.148, 3.529, -7.918], [3.079, 3.563, -7.9], [0.009, 3.548, -7.892], [1.548, 6.219, -7.851], [-1.527, 6.203, -7.821], [-1.53, 0.884, -7.79], [-4.609, 4.436, -7.299], [1.542, 4.436, -7.252], [0.028, 1.776, -7.249], [-1.529, 4.419, -7.241], [-3.072, 1.792, -7.229], [0.012, 7.106, -7.229], [4.613, 4.426, -7.216], [0.016, 1.776, -5.354], [1.541, 4.436, -5.357], [-4.611, 4.437, -5.376], [4.612, 4.431, -5.339], [-3.075, 1.785, -5.346], [-1.534, 4.428, -5.352], [0.006, 7.107, -5.346], [-6.143, 3.553, -4.719], [3.074, 3.544, -4.72], [-3.078, 3.556, -4.718], [-1.533, 6.21, -4.717], [-1.532, 0.889, -4.72], [0.005, 3.55, -4.717], [1.542, 6.212, -4.717], [-6.152, 3.552, -2.832], [3.076, 3.552, -2.832], [-3.076, 3.552, -2.832], [-1.538, 6.215, -2.832], [-1.538, 0.888, -2.832], [0.0, 3.552, -2.832], [1.538, 6.215, -2.832], [-4.614, 2.664, -2.209], [-3.076, 5.327, -2.209], [-1.538, 2.664, -2.209], [0.0, 5.327, -2.209], [0.0, 0.0, -2.209], [1.538, 2.664, -2.209], [3.076, 5.327, -2.209], [-4.614, 2.664, -0.315], [-3.076, 5.327, -0.315], [-1.538, 2.664, -0.315], [0.0, 5.327, -0.315], [0.0, 0.0, -0.315], [1.538, 2.664, -0.315], [3.076, 5.327, -0.315], [-6.152, 3.552, 0.315], [3.076, 3.552, 0.315], [-3.076, 3.552, 0.315], [-1.538, 6.215, 0.315], [-1.538, 0.888, 0.315], [0.0, 3.552, 0.315], [1.538, 6.215, 0.315], [-6.152, 3.552, 2.203], [3.076, 3.552, 2.203], [-3.076, 3.552, 2.203], [-1.538, 6.215, 2.203], [-1.538, 0.888, 2.203], [0.0, 3.552, 2.203], [1.538, 6.215, 2.203], [0.0, 1.776, 2.826], [1.538, 4.44, 2.826], [-4.614, 4.44, 2.826], [4.614, 4.44, 2.826], [-3.076, 1.776, 2.826], [-1.538, 4.44, 2.826], [0.0, 7.103, 2.826], [0.0, 1.775, 4.715], [1.538, 4.437, 4.718], [-4.612, 4.436, 4.719], [4.61, 4.439, 4.719], [-3.074, 1.776, 4.718], [-1.537, 4.442, 4.719], [-0.002, 7.104, 4.718], [-6.154, 3.552, 5.349], [3.073, 3.544, 5.352], [-3.07, 3.552, 5.352], [-1.542, 6.22, 5.352], [-1.535, 0.888, 5.349], [-0.0, 3.548, 5.349], [1.538, 6.215, 5.345], [1.538, 6.214, 7.228], [-0.004, 3.545, 7.235], [-1.53, 0.886, 7.235], [-6.155, 3.557, 7.236], [-1.546, 6.223, 7.241], [-3.064, 3.553, 7.24], [3.072, 3.539, 7.24], [3.083, 5.316, 7.835], [-4.608, 2.674, 7.836], [-0.012, 5.325, 7.836], [-3.076, 5.326, 7.875], [1.525, 2.659, 7.881], [0.004, 0.012, 7.88], [-1.529, 2.653, 7.878], [3.084, 5.305, 9.713], [-0.024, 5.33, 9.714], [-4.599, 2.681, 9.714], [-3.076, 5.327, 9.777], [1.514, 2.65, 9.792], [0.002, 0.028, 9.791], [-1.516, 2.649, 9.788], [1.537, 6.214, 10.236], [-3.043, 3.539, 10.369], [3.049, 3.53, 10.369], [-1.544, 6.25, 10.368], [-6.107, 3.53, 10.444], [-1.578, 0.862, 10.437], [-0.005, 3.599, 10.441], [1.547, 6.22, 12.041], [2.834, 3.424, 12.222], [-2.839, 3.406, 12.222], [-1.536, 6.494, 12.22], [-1.835, 0.726, 12.376], [-0.002, 3.883, 12.382], [-5.85, 3.372, 12.387], [-4.146, 4.483, 13.562], [4.414, 4.033, 13.558], [-1.796, 4.826, 13.56], [-3.578, 1.902, 13.632], [1.878, 4.803, 13.624], [0.138, 6.612, 13.624], [-1.219, 2.449, 13.622], [1.202, 2.49, 13.615], [0.02, 0.388, 13.61], [-1.213, 6.986, 15.726], [2.26, 3.491, 15.728], [-2.588, 2.876, 15.73], [1.549, 6.206, 15.737], [-0.013, 1.765, 15.755], [-3.077, 5.323, 15.742], [4.058, 5.492, 15.844], [-5.253, 3.436, 15.84], [-0.346, 4.403, 15.831], [-3.597, 1.796, 17.837], [-2.067, 6.201, 17.865], [1.048, 2.647, 17.831], [1.822, 4.873, 17.826], [-2.816, 4.014, 17.85], [0.234, 0.426, 17.832], [0.239, 6.636, 17.825], [3.349, 3.089, 17.872], [-1.282, 2.238, 17.84], [-5.133, 3.536, 19.362], [4.094, 5.324, 19.365], [-0.5, 4.419, 19.351], [1.535, 6.195, 20.17], [-3.073, 5.317, 20.202], [-0.003, 1.758, 20.162], [2.053, 3.539, 21.022], [-2.564, 2.661, 20.993], [-1.035, 7.082, 20.997], [2.816, 5.763, 22.488], [-1.794, 4.882, 22.49], [1.265, 1.332, 22.451], [0.511, 5.316, 22.491], [-4.097, 4.442, 22.465], [-1.032, 0.886, 22.476], [-4.874, 2.206, 22.476], [4.356, 3.995, 22.519], [-0.266, 3.104, 22.511], [-5.144, 3.571, 24.454], [4.099, 5.332, 24.57], [-0.516, 4.436, 24.576], [2.046, 3.548, 24.697], [-2.574, 2.658, 24.608], [-1.024, 7.099, 24.622], [1.549, 6.125, 24.562], [-3.026, 5.354, 24.572], [-0.061, 1.78, 24.57], [-4.115, 4.446, 26.522], [-1.046, 0.901, 26.722], [0.527, 5.305, 26.742], [-4.879, 2.206, 26.472], [4.366, 3.994, 26.702], [-0.272, 3.101, 26.711], [1.276, 1.337, 26.534], [2.803, 5.739, 26.735], [-1.789, 4.903, 26.726], [2.116, 3.251, 28.575], [-2.834, 2.781, 28.219], [-0.835, 7.311, 28.274], [-5.068, 3.522, 30.39], [4.067, 5.277, 28.81], [-0.453, 4.41, 28.821], [1.546, 6.344, 30.586], [-2.553, 5.271, 30.687], [-0.472, 1.639, 30.659]]}}], "notes_on_the_results": {"notes": ["in 1 of its 3 cells the two crystals have mixed, so the interface isn't abrupt: the barrier there is that of the mixed layer found, and not of the contact's own crystal and face, and the interface energy includes the heat of that reaction, as far as this thin cell and short search let it go", "the search could add or remove atoms at the chemical potentials given, as if from a reservoir, and the interface energy includes what that gained; had the two crystals been their only source, with pure elements left over, the same cells would give 1.16 J/m², or less if those elements reacted in turn"]}, "run_times": ["structure search with the learned potential PET-MAD, 3 runs (83 to 222 atoms): 493 to 1,294 s each on 16 vCPUs (AMD EPYC).", "r²SCAN relaxation in our DFT code, 3 runs (83 to 222 atoms): 78 to 544 s each on 16 vCPUs (AMD EPYC).", "r²SCAN single point in our DFT code (83 atoms): 660 s on 16 vCPUs (Intel Xeon).", "r²SCAN single point in our DFT code, 2 runs (146 to 222 atoms): 232 to 381 s each on 16 vCPUs (AMD EPYC)."]}